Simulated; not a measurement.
{"formula": "Ba2Ga3Al5", "space_group": "Ibam", "property": "optical response and colour of a metal", "method": {"name": "r²SCAN", "program": "dft", "known_error": "In our tests on 21 metals, its reflectance near 633 nm missed the measured one by 4 percentage points in the median, but by 19 to 28 in copper, TiN and AuAl₂, and in an earlier test by 38 in VN."}, "notes": ["The spectrum is that of independent particles, without local fields or spin–orbit coupling. The free electrons' damping isn't calculated, but taken as 0.1 eV. The transitions between bands are smeared by 0.1 eV, and their lifetimes, which would smooth peaks and dips, are left out.", "A reflectance is a flat surface's at normal incidence, and the colour is that of its mirror reflection in daylight. They and ε are means over polarisations. The film is free-standing and has that mean ε, and the sunlight is AM1.5G. The sphere is far smaller than the wavelength, and a value for a range is a mean over photon energy.", "The lowest plasmon is taken as the first energy at which ε₁ rises through zero with an ε₂ under 2, or under 5 if that zero is sharp. The strongest peak of energy loss can lie far higher. Over 8 eV ε₁ often grazes zero, so the plasmon can be many eV wide, and another zero could have counted. Its energy hasn't been tested against measurement."], "values": {"unscreened_plasma_energy_of_free_electrons_eV": 3.49, "least_unscreened_plasma_energy_over_polarisations_eV": 2.03, "polarisation_of_plasmon_and_onset": "along c", "lowest_plasmon_eV": 12.05, "interband_onset_eV": null, "reflectance_percent": {"450 nm": 64, "550 nm": 61, "633 nm": 57, "650 nm": 56}, "permittivity_at_633_nm": {"ε1": 8.1, "ε2": 31}, "interband_ε2": {"0.5 eV": 35, "0.75 eV": 34, "1 eV": 27, "1.25 eV": 24, "1.5 eV": 25, "2 eV": 31, "3 eV": 18, "5 eV": 4.6}, "colour_CIELAB": {"L*": 82, "a*": -2, "b*": -3, "C*": 3}, "sunlight_absorbed_by_an_opaque_piece_percent": 40, "daylight_through_a_10_nm_film_percent": 13, "width_of_hyperbolic_range_eV": 0.0, "absorption_of_a_small_sphere_in_water_um2_per_um3": {"400 to 700 nm": 10, "700 to 1350 nm": 4.4}, "mean_interband_ε2_from_800_to_2500_nm": 29}, "structure": {"cell": {"a": 11.081, "b": 12.853, "c": 6.415}, "sites": [["Ba", "8j", 0.2422, 0.1248, 0], ["Ga", "4a", 0, 0, 0.25], ["Ga", "8j", 0.1353, 0.3798, 0], ["Al", "4b", 0.5, 0, 0.25], ["Al", "8g", 0, 0.2623, 0.25], ["Al", "8j", 0.1252, 0.8721, 0]], "relaxed_in": "r²SCAN", "starting_structure": "a calculated one from the Alexandria database"}, "ground_state": {"method": "r²SCAN", "program": "dft", "energy_above_hull_meV_per_atom": 6, "magnetic_order": "none"}, "notes_on_the_results": {"notes": ["The free electrons' plasma energy is 3.49 eV (2.0 along a, 3.8 along b and 4.2 along c). The plasmon is given for light polarised along c, where the crystal conducts best. That polarisation's ε₁ first rises through zero at 1.25 eV, but with an ε₂ of 21 that is too damped to count as a plasmon. The lowest zero that is sharp, or has little loss, is the plasmon at 12.05 eV.", "Up to 8 eV, the mean ε₂ of the transitions between bands has a local peak of 33 at 2.2 eV. For light polarised along c, the ε₂ of the transitions between bands is already over 1 at 0.3 eV, the lowest energy that is looked at, so no onset is given. A clear window, in which it stays under 1 just above the plasmon, is looked for only where the plasmon lies under 5 eV.", "At 633 nm, depending on the polarisation, it reflects 58% along a, 56% along b and 56% along c, a contrast of 2 points.", "The absorption of a small sphere of it in water has no strong, clear peak between 0.5 and 5 eV, but rises to 91 μm² per μm³ by 5 eV. The sphere's plasmon needs ε₁ near −3.5 and a small ε₂.", "From 0.37 eV to 1.25 eV, ε₁ is negative for one polarisation and positive for another, and that is the widest of several such stretches. But to count as hyperbolic it has to be larger in size than ε₂ in both, and no such range is 0.05 eV wide. Within that stretch it comes nearest at 0.49 eV, where ε is 18 + 21i along a, −42 + 48i along b and −56 + 66i along c."]}, "run_times": {"this_property": ["r²SCAN single point with independent-particle optics (20 atoms, 144 k-points, 223 bands, k·p interpolation between the k-points): 85 s on 16 vCPUs (AMD EPYC)."]}}